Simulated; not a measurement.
{"formula": "Mg2AuN", "space_group": "R-3m", "property": "band gap", "method": {"name": "HSE06, without phonons or spin–orbit coupling, but for the values that name the coupling", "program": "dft", "known_error": "In our tests HSE06 closed several narrow gaps, of up to 0.3 eV, and an optical one of 0.75 eV. A zero can also be false where the real crystal has a lower symmetry."}, "notes": ["The calculation keeps the crystal's symmetry, so it could miss a gap that needs orbitals or charges to order, or atoms to pair."], "structure": {"cell": {"a": 3.191, "c": 19.648}, "sites": [["Mg", "6c", 0, 0, 0.2193], ["Au", "3a", 0, 0, 0], ["N", "3b", 0, 0, 0.5]], "relaxed_in": "r²SCAN", "starting_structure": "a calculated one from the Alexandria database"}, "values": {"band_gap_eV": 0.0, "band_gap_with_spin_orbit_eV": 0.0}, "ground_state": {"method": "r²SCAN", "program": "dft", "energy_above_hull_meV_per_atom": 97, "band_gap_eV": 0.0, "band_gap_with_spin_orbit_eV": 0.0, "magnetic_order": "none"}, "notes_on_the_results": {"notes": ["When HSE06 is made self-consistent with spin–orbit coupling, there is still no gap."]}, "run_times": {"this_property": ["HSE06 single point with band energies (4 atoms, 432 k-points, bands at 5 k-points): 24 s on 16 vCPUs (Intel Xeon).", "r²SCAN+SOC single point with band energies (4 atoms, 512 k-points, with a search for the band edges over many further k-points): 6 s on 16 vCPUs (Intel Xeon).", "HSE06+SOC single point with band energies (4 atoms, 432 k-points, bands at 3 k-points): 65 s on 16 vCPUs (AMD EPYC).", "Together these used 25 vCPU-minutes."]}}